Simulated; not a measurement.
{"material": "amorphous Si₇₀Al₂₀Ta₁₀ oxide", "family": "silicate, aluminate and oxynitride glasses", "design": {"Al": 20, "Mg": 0, "Sr": 0, "La": 0, "Y": 0, "Sc": 0, "Ta": 10, "Ti": 0, "nitrogen": 0}, "nominal_atomic_percent": {"Si": 23.73, "Al": 6.78, "Ta": 3.39, "O": 66.1}, "method": "A learned potential (a NEP fitted to r²SCAN) cooled 16 melts of about 399 atoms from 3890 K at 7 K/ps in LAMMPS. Anions were kept from pairing in the melts, and any percentage of N in the name is of the anions. The densities and neighbours are the potential's, at 300 K, over the 16 that stayed amorphous. The mean coordination counts the anions around a cation, which lie within 2.4 Å of Al, 2.1 Å of Si and 2.6 Å of Ta. The neighbours are counted in the same way. The rest are means over small cells, which the potential quenched faster. r²SCAN in the DFT code relaxed the atoms without spin, in a cell whose volume the potential had set, and HSE06 was run on the result. A gap lies between a cell's highest filled and lowest empty levels at Γ, so tail and defect states count. The formation energy is from the elements' crystals and O₂ and N₂ molecules, with no correction. The quench is many orders of magnitude faster than any real melt's, and the glass has no hydrogen or pores, so a deposited film may be denser or lighter. This composition may crystallise or unmix when it is really melted.", "check_against_measurements": {"summary": "This method's density was compared with 56 measurements on bulk silicate, aluminate and oxynitride glasses, of which 23 were new after the potential's last refit. It was 4% low on average and 11% low at worst, in the only glass with Ta, and a change between two glasses was off by 3.7% (root mean square). Only one glass had Ti, and every one with nitrogen also had Mg, Sr, Sc, Y or La. The number density is the same quantity over the known mean mass, so it has the same errors. No deposited film was compared, and nor was any gap, formation energy or coordination number.", "properties": {"density": {"bar": "met", "least_change_taken_as_resolved": "8%"}, "number density": {"bar": "met", "least_change_taken_as_resolved": "8%"}}}, "density_g_per_cm3": {"mean": 2.776, "standard_error": 0.012}, "atoms_per_nm3": {"mean": 66.351, "standard_error": 0.287}, "mean_coordination": {"mean": 4.107, "standard_error": 0.006}, "formation_energy_ev_per_atom": {"mean": -2.94, "standard_error": 0.006}, "r2scan_gap_ev": {"mean": 3.981, "standard_error": 0.068}, "hse06_gap_ev": {"mean": 5.195, "standard_error": 0.071}, "each_glass_density_g_per_cm3": [2.748, 2.84, 2.85, 2.799, 2.721, 2.768, 2.805, 2.806, 2.746, 2.758, 2.754, 2.742, 2.803, 2.705, 2.855, 2.71], "neighbours": {"Al": {"O": {"number": 4.081, "distance_angstrom": 1.782}}, "Si": {"O": {"number": 4.0, "distance_angstrom": 1.626}}, "Ta": {"O": {"number": 4.912, "distance_angstrom": 1.947}}}, "small_cells": {"asked": 6, "relaxed": 6, "with_hse06": 6, "whose_relaxation_ended_early": 0, "with_crystalline_order": 0}, "run_times": ["a learned potential's quench at 7 K/ps in LAMMPS, 4 melts to a run, 4 runs (398 to 401 atoms): 2,653 to 4,326 s each on 4 vCPUs (AMD EPYC).", "a learned potential's quench of 6 small cells in LAMMPS (80 atoms): 224 s on 4 vCPUs (AMD EPYC).", "r²SCAN relaxation, 6 runs (79 to 80 atoms): 24 to 155 s each on 16 vCPUs (AMD EPYC, Intel Xeon).", "r²SCAN single point, 6 runs (79 to 80 atoms): 6 to 16 s each on 16 vCPUs (AMD EPYC).", "HSE06 single point, 6 runs (79 to 80 atoms): 14 to 29 s each on 16 vCPUs (AMD EPYC)."]}